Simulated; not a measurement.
{"formula": "Na2U2SiO8F2", "space_group": "I4_1/amd", "property": "lattice thermal conductivity", "of": {"temperature_K": 600}, "method": {"name": "the phonons' Boltzmann equation with three-phonon, four-phonon and isotope scattering, and wave-like tunnelling between branches, on forces from r²SCAN", "program": "The DFT code, phono3py 4.13 and FourPhonon 1.3, with our own scripts for the force constants", "known_error": "In our tests near 300 K, some in PBEsol, crystals that were too anharmonic for this method or had imaginary modes came out at 0.3 to 4 times the measured value."}, "notes": ["An element's sites are numbered in the order in which the structure lists them.", "Wavevectors q are in the reciprocal axes of the conventional cell.", "The vibrations are calculated without spin–orbit coupling, which can shift them with such heavy atoms.", "The remaining notes are on the crystal's structure and ground state.", "Where empty 5f levels set the gap, that in r²SCAN can be far narrower than a hybrid functional's, and we haven't tested it against measurement.", "With spin–orbit coupling a gap in r²SCAN is usually too narrow, so it needn't be nearer the real one than the gap without."], "caution": "Some of these results are doubtful; see the notes after them.", "structure": {"origin_choice": 2, "cell": {"a": 6.96, "c": 18.433}, "sites": [["Na", "8c", 0, 0, 0], ["U", "8e", 0, 0.25, 0.2014], ["Si", "4b", 0, 0.25, 0.375], ["O", "16h", 0, 0.0108, 0.7971], ["O", "16h", 0, 0.0732, 0.4324], ["F", "8e", 0, 0.25, 0.0815]], "relaxed_in": "r²SCAN", "starting_structure": "a measured one from the Crystallography Open Database"}, "values": {"conductivity_W_per_m_K": null}, "ground_state": {"method": "r²SCAN", "program": "dft", "energy_above_hull_meV_per_atom": 0, "magnetic_order": "none"}, "notes_on_the_results": {"notes": ["The conductivity isn't settled, since at 600 K the calculated widths of its phonons are on average 21.9% of their frequencies, counting none as over 100%, and we trust this perturbation theory only up to 8%. Without four-phonon scattering, whose calculated rates are unsure once they are so high, the mean width would be 10.0%. The fitted force constants give no imaginary phonon.", "The solution itself came to 0.83 W/(m K), as a mean over directions. That and the figures below may be far off, and count as no values. In our tests, crystals that were too anharmonic mostly came out at 0.4 to 0.9 times their measured conductivities, but CuI at 4 times. The force constants were fitted to the forces in 48 randomly displaced supercells, with Born charges found by perturbation theory with r²SCAN.", "By direction, the solution came to 0.81 W/(m K) in the plane of a and b, and 0.89 along c.", "The heat capacity is 2.56 MJ/(m³ K). In displacements as large as classical thermal motion's, the cubic forces are 22% of the harmonic ones. The strongest bonds set that figure, which says little of a loosely held atom. Over all the modes, most of which carry little heat, the phonons' widths are on average 21.9% of their frequencies, and would be 10.0% without four-phonon scattering. Four-phonon collisions make 38% of the scattering of those that carry the heat.", "Half of the heat is carried by phonons below 68 cm⁻¹, and nine tenths below 885, in a spectrum that reaches 1056 and whose widest gap runs from 631 to 760. Half is carried by free paths of over 0.99 nm, in modes that hold 2.7% of the heat capacity. Half is carried by phonons that are faster than 2.0 km/s, and half by those that live longer than 0.55 ps. These medians follow whichever modes still carry the heat, so more scattering can raise them.", "By frequency, in steps of 100 cm⁻¹ from zero, the shares of the heat are 60, 8, 5, 3, 4, 1, 1, 4, 7 and 7%, with 1% above 1000. By branch, counted from the lowest at each wavevector, the first 6 carry 6, 21, 2, 14, 7 and 4%, and the other 84 together 46%.", "These are the 8 modes with the largest shares of the heat on this mesh of 150 wavevectors, each with its number of equivalent wavevectors, its frequency, speed and lifetime, and their joint share: branch 2 at q = (1/5, 0, 0), ×4, 22 cm⁻¹, 2.3 km/s, 6.3 ps, 6.3%; branch 2 at q = (1/5, 0, 1/3), ×8, 30 cm⁻¹, 2.3 km/s, 3.0 ps, 4.6%; branch 4 at q = (1/5, 0, 1/3), ×8, 49 cm⁻¹, 3.2 km/s, 1.3 ps, 3.8%; branch 4 at q = (0, 0, 1/3), ×2, 32 cm⁻¹, 5.2 km/s, 2.9 ps, 3.6%; branch 4 at q = (1/5, 0, 0), ×4, 42 cm⁻¹, 2.7 km/s, 1.9 ps, 2.6%; branch 1 at q = (0, 0, 1/3), ×2, 13 cm⁻¹, 2.2 km/s, 9.7 ps, 2.2%; branch 2 at q = (0, 0, 1/3), ×2, 13 cm⁻¹, 2.2 km/s, 9.7 ps, 2.2%; branch 2 at q = (1/5, 0, 2/3), ×8, 41 cm⁻¹, 2.1 km/s, 1.5 ps, 1.5%. The modes nearest Γ also stand for the longer waves that the mesh misses, so their shares, and those of the lowest frequencies, depend on the mesh. The four-phonon rates are sampled at random, so the lifetime and share of a mode that is scattered mostly that way can be far off.", "It would be 38% higher without four-phonon scattering, the same with one isotope of each element, and 1% higher by relaxation times. Tunnelling between modes gives 65% of it, or 0.54 W/(m K), which is left out of the shares of the heat above. Our own correction for the longest sound waves, which phono3py's mesh samples poorly, gives 3% of the conductivity. In grains of 100 nm, whose walls scatter every phonon, it is 0.82 W/(m K), or 99% as much. That includes 0.54 W/(m K) of tunnelling, which was calculated again with the walls' scattering added to the modes' widths. Of the heat in those grains, tunnelling aside, half is carried below 69 cm⁻¹ and nine tenths below 887, and the lowest three branches carry 27%. With tunnelling, the conductivity within such a grain is 0.80 W/(m K) along a, 0.80 along b and 0.87 along c. Tunnelling isn't calculated again for the mean values without four-phonon scattering and with one isotope of each element, but is held at 0.54 W/(m K).", "By the fitted force constants, the lowest optical mode at Γ is 11 cm⁻¹, moving the atoms mostly perpendicular to c, with 95% of its kinetic energy on O (58% on O2 and 38% on O1); and the lowest mode of the waves that double the cell, at q = (1/2, 0, 1/2), is 25 cm⁻¹, moving the atoms mostly perpendicular to c, with 64% of its kinetic energy on U and 29% on O (16% on O2 and 13% on O1). Under 40 cm⁻¹ the fit can be off by tens of cm⁻¹, and can hide a weak instability. A mode can be low because its atoms are heavy, so these shares needn't show which atom is held most loosely.", "At 600 K its phonons are strongly damped. Heat then also shifts their frequencies, which is left out, and can change the value by a third or more. The widths and the four-phonon share may be too high, and the conductivity too low, since the crystal has stiff bonds, with phonons up to 1056 cm⁻¹, and where such bonds swing, as in a molecular ion, this method can overstate four-phonon scattering.", "In its harmonic spectrum, by frozen waves, a mode at Γ or on the zone's boundary is too soft, beside the calculation's noise, to be sure of its frequency or that it's real."]}, "run_times": {"this_property": ["Drawing of randomly displaced supercells: 3 s on 4 vCPUs (AMD EPYC).", "r²SCAN single point, 52 runs: from 13 s (90 atoms, 4 k-points) to 63 s (150 atoms, 2 k-points) on 16 vCPUs, summing to 22 min.", "r²SCAN DFPT permittivity and Born charges with their ground state (30 atoms, 32 k-points, 32-point k-mesh for the field's response in a reduced basis): 4.7 min on 16 vCPUs (AMD EPYC).", "phono3py and FourPhonon, phonon Boltzmann transport with three-phonon scattering and randomly sampled four-phonon processes, after a fit of force constants to given forces (30 atoms, 150 three-phonon q-points): 3.6 min on 16 vCPUs (AMD EPYC).", "Together these used 8.1 vCPU-hours."]}}